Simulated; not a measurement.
{"reaction": "Nb(NEt2)5 → Nb(NHEt)(NEt2)4 + C2H4", "what": "Loss of an alkene from NEt2 in pentakis(diethylamido)niobium, in the gas", "ligands": {"NEt2": "diethylamido", "NHEt": "ethylamido"}, "about": "Each species is calculated as one uncharged molecule in vacuum, in its lowest form found, whatever its form in a real solid, liquid or vapour. Molecules are chosen to fill series, and some have never been made.", "series": ["Loss of an alkene from NEt2 in M(NEt2)5, in the gas", "Loss of an alkene from X in NbX5, in the gas"], "method": {"program": "The DFT code, in Gaussian basis sets, with all electrons and scalar relativity (X2C).", "structures": "Shapes, conformers and spins were searched with the learned potential OrbMol-v2. The lowest few of each spin were then relaxed in PBE0-D3(BJ), which also gave the harmonic vibrations. That used x2c-TZVPPall on C and H, and the energies' basis on other atoms.", "energies": "Single points on those structures, each with a search for lower electronic states, in x2c-TZVPPall (quadruple zeta from K on) with added diffuse functions, and with no counterpoise correction. Open shells are unrestricted, and so is a singlet where that lowers it. Each species has the spin that is lowest in ωB97M-V, which is the main method. ωB97M(2) is a double hybrid.", "thermal_terms": "An ideal gas at 1 bar, of rigid rotors with PBE0-D3(BJ)'s unscaled harmonic vibrations. The entropy of modes under about 100 cm⁻¹ is damped by Grimme's formula. Only one conformer counts, so entropies and free energies of floppy molecules are rough. All the methods share these terms, and the spin–orbit shift.", "charges_and_bond_orders": "Intrinsic charges and spin populations come from the DFT code's own form of intrinsic atomic orbitals, and bond orders are Wiberg–Mayer indices in similar orbitals.", "spin_orbit_coupling": "Its shift is that of self-consistent two-component PBE0, in a triple-zeta basis with spin–orbit core potentials on heavy atoms. A light degenerate radical has its first-order lowering instead, and a free F, Cl or Br atom has its hydride's shift plus that lowering (an atom's from the DFT code's built-in PBE atom)."}, "check_against_measurements": "This kind of step is unchecked, as the check had no such case. On 16 measured enthalpies of reductive elimination (of H2, CH4, SiH4 or a halogen, mostly from groups 13 and 14), ωB97M-V is off by a mean of 11 kJ/mol (3.7%), and passes the marks that were set beforehand.", "check_of_the_search": "Of 139 random reactions that were searched again, with 2.5 times the effort and other random starts, 0 of 263 species and 2 of 32 saddles came out over 4 kJ/mol lower. The largest fall in a barrier was 41 kJ/mol (13%). The reaction enthalpies moved by a mean of 0.1 kJ/mol (0.04%). That leaves out 1 whose repeat hadn't ended.", "products_less_reactants": {"enthalpy_at_298_K_kJ_per_mol": {"ωB97M-V": 74.2, "PBE0-D3(BJ)": 84.7, "r²SCAN-D4": 76.0, "ωB97M(2)": 78.7}, "agreement": "The 4 values agree on its sign. They span 10 kJ/mol, or 14% of ωB97M-V's.", "its_parts_kJ_per_mol": {"ωB97M-V electronic energy": 86.3, "spin–orbit shift": 0.0, "PBE0-D3(BJ) zero-point energy": -16.1, "heating to 298 K": 4.0}, "PBE0-D3(BJ)_entropy_at_298_K_J_per_mol_K": 184, "ωB97M-V_Gibbs_energy_at_1_bar_kJ_per_mol": {"298 K": 20, "500 K": -18, "700 K": -55}, "D3(BJ)_dispersion's_part_of_PBE0's_value_kJ_per_mol": 23.4}, "barrier": {"path": "One step, in the reactant's spin, in which a hydrogen moves from the alkyl group's second carbon to the ligand's donor atom, whose bond to that group breaks. No other mechanism was searched, and one may be faster.", "search": "It's the lowest found in 48 tries with the learned potential OrbMol-v2, refined in PBE0-D3(BJ). Only the potential's own saddle, which lies close by, was followed downhill to both sides.", "check_against_measurements": "This kind of step is unchecked, as the check had no such case. A check on 9 measured activation energies (of β-hydride elimination from alkyls of B, Al and Ga, and of the decay of SiH4, Si2H6 and GeH4) missed its marks, as only 5 gave a saddle in PBE0. With ωB97M-V added for such saddles, 9 of the same cases give one, and ωB97M-V is off by a mean of 10 kJ/mol (6.3%), and most on Si2H6, whose saddle lies under its products. Its changes between like molecules are 83% off, and too few are clear for a verdict.", "from_the_separate_reactants_to_the_saddle_without_tunnelling": {"enthalpy_at_298_K_kJ_per_mol": {"ωB97M-V": 270.3, "PBE0-D3(BJ)": 261.6, "r²SCAN-D4": 255.7, "ωB97M(2)": 269.9}, "agreement": "The 4 values agree on its sign. They span 15 kJ/mol, or 5% of ωB97M-V's.", "its_parts_kJ_per_mol": {"ωB97M-V electronic energy": 284.0, "spin–orbit shift": 0.0, "PBE0-D3(BJ) zero-point energy": -13.1, "heating to 298 K": -0.5}, "PBE0-D3(BJ)_entropy_at_298_K_J_per_mol_K": 3, "ωB97M-V_Gibbs_energy_at_1_bar_kJ_per_mol": {"298 K": 269, "500 K": 268, "700 K": 267}, "D3(BJ)_dispersion's_part_of_PBE0's_value_kJ_per_mol": -3.4}, "saddle_in_PBE0-D3(BJ)": {"imaginary_wavenumber_cm⁻¹": 735, "breaking": [{"bond": "C–H", "length_Å": 1.714, "order": 0.26}, {"bond": "N–C", "length_Å": 1.548, "order": 0.88}], "forming": [{"bond": "N–H", "length_Å": 1.133, "order": 0.6}], "moving_hydrogen's_intrinsic_charge_e": 0.27, "centre's_intrinsic_charge_e": 1.47, "atoms_Å": "Nb 0.000 0.000 0.000; C 3.782 -0.789 -1.472; C 2.505 0.003 -1.699; N 1.296 -0.702 -1.295; C 1.123 -2.002 -1.935; C 1.030 -1.943 -3.450; H 4.648 -0.140 -1.610; H 3.878 -1.619 -2.173; H 3.806 -1.204 -0.462; H 2.431 0.290 -2.756; H 2.546 0.935 -1.137; H 1.944 -2.661 -1.635; H 0.222 -2.456 -1.530; H 1.958 -1.591 -3.904; H 0.224 -1.282 -3.773; H 0.829 -2.941 -3.845; C -1.134 -1.040 3.676; C 0.268 -1.018 3.107; N 0.400 -1.360 1.683; C 0.368 -2.893 1.473; C 1.828 -3.214 1.442; H -1.098 -0.753 4.729; H -1.590 -2.030 3.624; H -1.791 -0.335 3.161; H 0.907 -1.712 3.668; H 0.681 -0.022 3.247; H -0.180 -3.085 0.552; H -0.201 -3.334 2.296; H 1.513 -1.533 1.563; H 2.191 -3.796 2.287; H 2.185 -3.627 0.498; C -0.307 2.241 -3.071; C -0.211 2.525 -1.581; N -0.971 1.580 -0.776; C -2.364 1.956 -0.643; C -2.645 3.000 0.429; H -1.344 2.249 -3.413; H 0.114 1.258 -3.294; H 0.242 2.989 -3.647; H 0.838 2.495 -1.272; H -0.552 3.549 -1.379; H -2.736 2.330 -1.607; H -2.941 1.065 -0.407; H -2.081 3.921 0.264; H -2.388 2.619 1.419; H -3.706 3.260 0.431; C -3.881 -1.049 0.933; C -2.576 -1.781 0.653; N -1.678 -1.110 -0.260; C -2.154 -1.106 -1.641; C -2.483 -2.480 -2.207; H -4.454 -0.867 0.021; H -3.695 -0.086 1.413; H -4.508 -1.642 1.602; H -2.049 -1.936 1.588; H -2.807 -2.783 0.273; H -3.039 -0.466 -1.757; H -1.386 -0.645 -2.265; H -3.392 -2.897 -1.772; H -1.675 -3.193 -2.038; H -2.643 -2.400 -3.284; C 0.333 2.597 3.056; C 0.732 2.596 1.588; N 1.145 1.312 1.051; C 2.459 0.894 1.536; C 3.584 1.879 1.246; H 0.067 3.609 3.371; H 1.142 2.255 3.704; H -0.533 1.954 3.228; H -0.109 2.947 0.997; H 1.539 3.324 1.445; H 2.712 -0.063 1.079; H 2.448 0.702 2.617; H 3.585 2.194 0.200; H 4.542 1.401 1.456; H 3.525 2.776 1.864"}}, "rates": {"method": "Transition-state theory for this one path, with no tunnelling or recrossing. It's capped where the step or its reverse would outrun the collisions of hard spheres 5 Å across. It's the forward rate alone, in the high-pressure limit, so a small molecule at a reactor's pressure can be far slower, and a surface far faster. The rates aren't checked against measurements, and an error of 10 kJ/mol changes one 8-fold at 300 °C. The methods share their entropies, whose error can be tenfold too, and isn't in the spread.", "200 °C": {"log10_of_the_rate_per_s": {"ωB97M-V": -16.7, "PBE0-D3(BJ)": -15.7, "r²SCAN-D4": -15.0, "ωB97M(2)": -16.6}, "spread_across_methods_in_powers_of_ten": 1.6, "in_ωB97M-V": {"set_by": "the saddle", "ΔH_kJ_per_mol": 270, "log10_of_the_prefactor_of_exp(−ΔH/RT)_per_s": 13.2}}, "300 °C": {"log10_of_the_rate_per_s": {"ωB97M-V": -11.4, "PBE0-D3(BJ)": -10.6, "r²SCAN-D4": -10.0, "ωB97M(2)": -11.3}, "spread_across_methods_in_powers_of_ten": 1.3, "in_ωB97M-V": {"set_by": "the saddle", "ΔH_kJ_per_mol": 270, "log10_of_the_prefactor_of_exp(−ΔH/RT)_per_s": 13.3}}, "400 °C": {"log10_of_the_rate_per_s": {"ωB97M-V": -7.6, "PBE0-D3(BJ)": -6.9, "r²SCAN-D4": -6.5, "ωB97M(2)": -7.6}, "spread_across_methods_in_powers_of_ten": 1.1, "in_ωB97M-V": {"set_by": "the saddle", "ΔH_kJ_per_mol": 270, "log10_of_the_prefactor_of_exp(−ΔH/RT)_per_s": 13.3}}}, "species": [{"species": "Nb(NEt2)5", "name": "pentakis(diethylamido)niobium", "formula": "C20H50N5Nb", "spin": "singlet", "starts_relaxed": {"by the learned potential": 84, "by DFT, until clearly higher": 2}, "in_PBE0-D3(BJ)": {"bonds_to_the_centre": [{"ligand": "NEt2", "count": 1, "distances_Å": {"Nb–N": 1.989}, "bond_order": 1.0, "relaxed_force_constant_N_per_m": 316, "ligand's_intrinsic_charge_e": -0.26}, {"ligand": "NEt2", "count": 2, "distances_Å": {"Nb–N": 2.024}, "bond_order": 0.92, "relaxed_force_constant_N_per_m": 258, "ligand's_intrinsic_charge_e": -0.29}, {"ligand": "NEt2", "count": 2, "distances_Å": {"Nb–N": 2.06}, "bond_order": 0.88, "relaxed_force_constant_N_per_m": 231, "ligand's_intrinsic_charge_e": -0.32}], "angles_degrees": {"N–Nb–N": [86, 87, 100, 110, 140, 160]}, "centre's_charge_e": {"intrinsic": 1.48, "Bader": 2.52}, "dipole_moment_D": 0.67, "highest_filled_level_eV": -5.35, "orbital_gap_eV": 4.72, "zero_point_energy_kJ_per_mol": 1830.8, "entropy_at_298_K_J_per_mol_K": 881, "strongest_harmonic_infrared_bands_[cm⁻¹,km/mol]": [[1043, 352], [2996, 377], [3041, 183], [3115, 269], [3126, 302]], "atoms_Å": "Nb 0.000 0.000 0.000; C 1.016 -2.116 -3.428; C 1.123 -2.078 -1.911; N 1.258 -0.741 -1.351; C 2.397 0.004 -1.869; C 3.739 -0.686 -1.679; H 0.825 -3.139 -3.760; H 1.933 -1.780 -3.914; H 0.197 -1.487 -3.778; H 1.967 -2.706 -1.596; H 0.231 -2.529 -1.479; H 2.253 0.219 -2.937; H 2.418 0.969 -1.365; H 3.814 -1.607 -2.259; H 3.908 -0.931 -0.630; H 4.545 -0.026 -2.007; C 1.685 -2.988 1.790; C 0.239 -2.544 1.623; N 0.080 -1.102 1.695; C -0.053 -0.615 3.050; C -1.473 -0.647 3.602; H 1.761 -4.078 1.785; H 2.107 -2.624 2.729; H 2.296 -2.597 0.974; H -0.382 -3.036 2.384; H -0.136 -2.901 0.661; H 0.306 0.414 3.084; H 0.598 -1.197 3.717; H -1.883 -1.659 3.611; H -1.492 -0.272 4.628; H -2.135 -0.023 2.998; C -0.467 2.269 -3.098; C -0.243 2.546 -1.619; N -0.952 1.617 -0.758; C -2.320 2.014 -0.501; C -2.494 2.986 0.658; H -1.530 2.284 -3.349; H -0.073 1.286 -3.361; H 0.036 3.018 -3.715; H 0.827 2.494 -1.403; H -0.540 3.580 -1.393; H -2.748 2.465 -1.407; H -2.906 1.120 -0.292; H -1.942 3.915 0.498; H -2.137 2.542 1.590; H -3.548 3.245 0.785; C -3.978 -1.188 0.589; C -2.607 -1.822 0.398; N -1.689 -1.090 -0.449; C -2.163 -0.977 -1.823; C -2.539 -2.295 -2.485; H -4.499 -1.033 -0.357; H -3.898 -0.223 1.093; H -4.605 -1.835 1.207; H -2.141 -1.930 1.373; H -2.749 -2.839 0.008; H -3.026 -0.299 -1.892; H -1.379 -0.501 -2.412; H -3.441 -2.733 -2.054; H -1.736 -3.030 -2.399; H -2.731 -2.130 -3.547; C 3.725 1.596 1.211; C 2.460 0.802 1.504; N 1.238 1.356 0.934; C 1.039 2.746 1.285; C 0.851 3.031 2.769; H 4.598 1.029 1.542; H 3.742 2.555 1.730; H 3.837 1.791 0.143; H 2.585 -0.210 1.117; H 2.372 0.684 2.594; H 0.159 3.098 0.755; H 1.882 3.350 0.923; H -0.052 2.551 3.150; H 0.751 4.107 2.932; H 1.696 2.685 3.369"}}, {"species": "Nb(NHEt)(NEt2)4", "name": "tetrakis(diethylamido)(ethylamido)niobium", "formula": "C18H46N5Nb", "spin": "singlet", "starts_relaxed": {"by the learned potential": 64, "by DFT, until clearly higher": 2}, "in_PBE0-D3(BJ)": {"bonds_to_the_centre": [{"ligand": "NHEt", "count": 1, "distances_Å": {"Nb–N": 1.999}, "bond_order": 0.98, "relaxed_force_constant_N_per_m": 286, "ligand's_intrinsic_charge_e": -0.28}, {"ligand": "NEt2", "count": 1, "distances_Å": {"Nb–N": 2.056}, "bond_order": 0.89, "relaxed_force_constant_N_per_m": 246, "ligand's_intrinsic_charge_e": -0.31}, {"ligand": "NEt2", "count": 1, "distances_Å": {"Nb–N": 2.01}, "bond_order": 0.94, "relaxed_force_constant_N_per_m": 269, "ligand's_intrinsic_charge_e": -0.28}, {"ligand": "NEt2", "count": 1, "distances_Å": {"Nb–N": 2.075}, "bond_order": 0.82, "relaxed_force_constant_N_per_m": 217, "ligand's_intrinsic_charge_e": -0.36}, {"ligand": "NEt2", "count": 1, "distances_Å": {"Nb–N": 1.994}, "bond_order": 1.0, "relaxed_force_constant_N_per_m": 301, "ligand's_intrinsic_charge_e": -0.26}], "angles_degrees": {"N–Nb–N": [82, 87, 88, 94, 97, 111, 116, 133, 167]}, "centre's_charge_e": {"intrinsic": 1.48, "Bader": 2.53}, "dipole_moment_D": 0.61, "highest_filled_level_eV": -5.3, "orbital_gap_eV": 4.64, "zero_point_energy_kJ_per_mol": 1680.5, "entropy_at_298_K_J_per_mol_K": 845, "strongest_harmonic_infrared_bands_[cm⁻¹,km/mol]": [[614, 146], [2961, 154], [3050, 165], [3116, 192], [3124, 180]], "atoms_Å": "Nb 0.000 0.000 0.000; C -0.742 -0.085 4.136; C -1.492 0.130 2.831; N -0.885 -0.543 1.708; H -0.695 -1.148 4.388; H -1.237 0.431 4.962; H 0.283 0.285 4.062; H -2.531 -0.206 2.963; H -1.538 1.196 2.611; H -0.771 -1.525 1.920; C -3.452 2.318 -0.889; C -2.650 1.468 0.089; N -1.209 1.663 0.024; C -0.828 3.055 0.167; C -1.203 3.709 1.491; H -4.493 1.988 -0.898; H -3.447 3.374 -0.617; H -3.060 2.231 -1.904; H -2.852 0.412 -0.104; H -3.033 1.659 1.101; H 0.250 3.123 0.041; H -1.269 3.649 -0.646; H -2.280 3.688 1.672; H -0.890 4.755 1.492; H -0.711 3.212 2.329; C 2.211 1.373 1.955; C 2.496 1.769 0.521; N 1.553 1.208 -0.414; C 1.660 1.774 -1.742; C 2.909 1.362 -2.508; H 2.939 1.826 2.629; H 2.257 0.290 2.077; H 1.217 1.709 2.261; H 2.480 2.868 0.438; H 3.524 1.471 0.268; H 0.784 1.479 -2.326; H 1.622 2.874 -1.682; H 3.820 1.668 -1.991; H 2.943 0.281 -2.641; H 2.915 1.830 -3.495; C 0.636 -3.784 1.549; C 1.395 -2.461 1.599; N 1.202 -1.635 0.429; C 2.094 -2.025 -0.651; C 3.551 -1.634 -0.443; H 0.832 -4.381 2.443; H 0.933 -4.378 0.682; H -0.441 -3.621 1.476; H 1.091 -1.904 2.487; H 2.461 -2.680 1.744; H 2.041 -3.112 -0.818; H 1.739 -1.572 -1.583; H 4.155 -1.941 -1.300; H 3.975 -2.107 0.444; H 3.641 -0.555 -0.330; C -2.722 -0.375 -3.184; C -1.276 -0.158 -2.760; N -0.852 -0.881 -1.573; C -1.105 -2.314 -1.632; C -2.358 -2.759 -0.894; H -3.414 -0.105 -2.386; H -2.913 -1.411 -3.466; H -2.945 0.249 -4.053; H -0.624 -0.429 -3.605; H -1.129 0.907 -2.579; H -1.164 -2.622 -2.683; H -0.251 -2.837 -1.200; H -3.261 -2.331 -1.330; H -2.450 -3.848 -0.917; H -2.311 -2.439 0.149"}}, {"species": "C2H4", "name": "ethylene", "formula": "C2H4", "smiles": "C=C", "spin": "singlet"}], "run_times": ["search over shapes, conformers and spins, with the learned potential OrbMol-v2, 3 runs (6 to 76 atoms): 14 to 1,926 s each on 4 vCPUs (AMD EPYC, Intel Xeon).", "PBE0-D3(BJ) relaxations and vibrations, in the DFT code, 2 runs (70 to 76 atoms): 137 to 143 s each on one H200.", "single points in four functionals, with PBE0's charges and bond orders, in the DFT code, 3 runs (70 to 76 atoms): 51 to 92 s each on one H200.", "PBE0-D3(BJ) relaxations and vibrations, in the DFT code (6 atoms): 10 s on 4 vCPUs (AMD EPYC).", "single points in four functionals, with PBE0's charges and bond orders, in the DFT code (6 atoms): 17 s on 4 vCPUs (AMD EPYC).", "PBE0 single points without and with spin–orbit coupling, in the DFT code, 3 runs (70 to 76 atoms): 51 to 136 s each on 32 vCPUs (AMD EPYC).", "PBE0 single points without and with spin–orbit coupling, in the DFT code (6 atoms): 3 s on 4 vCPUs (AMD EPYC).", "search for the saddle point, with the learned potential OrbMol-v2 (76 atoms): 8,222 s on 4 vCPUs (AMD EPYC).", "PBE0-D3(BJ) saddle search and vibrations, in the DFT code (76 atoms): 80 s on one H200."]}